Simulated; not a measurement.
{"formula": "NaBr11", "space_group": "P-1", "property": "spin–orbit splittings at the band edges", "method": {"name": "r²SCAN with spin–orbit coupling", "program": "dft", "known_error": "In our tests on 11 semiconductors with no atom heavier than tellurium, r²SCAN's split-off energies were typically 5% under the measured ones (in Carrier and Wei, arXiv:cond-mat/0403409), while its gaps are usually too narrow, and its spin splittings have had only one test against measurement (Sakano et al., arXiv:1205.3005)."}, "notes": ["The bands, and so the gap, were made self-consistent with spin–orbit coupling, with no atom moved.", "The crystal has an inversion, which with time reversal keeps every level twofold, so no band's spins are split.", "Coordinates of k are in the reciprocal axes of the conventional cell.", "The remaining notes are on the crystal's structure and ground state.", "The gap of a halide in r²SCAN+rVV10 is typically 25 to 35% too narrow, by our tests."], "structure": {"cell": {"a": 6.993, "b": 7.003, "c": 8.521, "alpha": 72.12, "beta": 74.46, "gamma": 78.12}, "sites": [["Na", "1a", 0, 0, 0], ["Br", "1h", 0.5, 0.5, 0.5], ["Br", "2i", 0.0432, 0.7527, 0.3322], ["Br", "2i", 0.0706, 0.6298, 0.8822], ["Br", "2i", 0.2446, 0.9814, 0.6055], ["Br", "2i", 0.3499, 0.487, 0.2632], ["Br", "2i", 0.4409, 0.9963, 0.8824]], "relaxed_in": "r²SCAN+rVV10", "starting_structure": "a guess, made by putting other elements into another crystal's structure, and relaxing or resizing it with learned potentials"}, "values": {"r²SCAN_gap_without_the_coupling_eV": 1.84, "r²SCAN_gap_with_the_coupling_eV": 1.81, "valence_top_at": "zone-boundary point k = (0, 0, 0.5)", "conduction_bottom_at": "near k = (−0.39, 0.12, 0.28)", "valence_spin_splitting_meV": 0, "valence_spin_splitting_coefficient_α_eV_Å": 0, "conduction_spin_splitting_meV": 0, "conduction_spin_splitting_coefficient_α_eV_Å": 0}, "ground_state": {"method": "r²SCAN+rVV10", "program": "dft", "energy_above_hull_meV_per_atom": 8, "magnetic_order": "none"}, "notes_on_the_results": {"notes": ["Without the coupling, neither edge is a threefold level that lies clear of the other bands, so no split-off energy is given.", "The remaining notes are on the crystal's structure and ground state.", "The crystal's relaxation began in space group P1 with 12 atoms in the primitive cell, and ended within 0.03 Å of the higher symmetry of space group P-1."]}, "run_times": {"this_property": ["r²SCAN single point (12 atoms, 32 k-points): 11 s on 4 vCPUs (AMD EPYC).", "r²SCAN single point (12 atoms, 120 k-points): 12 s on 16 vCPUs (AMD EPYC).", "r²SCAN single point with band energies, 2 runs (12 atoms, 32 k-points): 9 s (bands at 32 k-points) and 13 s (bands at 105 k-points) on 16 vCPUs (AMD EPYC).", "r²SCAN single point with band energies (12 atoms, 32 k-points, bands at 15 k-points): 15 s on 4 vCPUs (AMD EPYC).", "r²SCAN+SOC single point with band energies (12 atoms, 32 k-points, with a search for the band edges over many further k-points): 27 s on 16 vCPUs (AMD EPYC).", "Together these used 18 vCPU-minutes."]}}